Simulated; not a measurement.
{"material": "amorphous Er₂Si₂O₇ on 4H-SiC", "family": "amorphous insulators on GaN and silicon carbide", "design": {"channel": "4H-SiC", "host": "Er", "guest": "Si", "share": 0.5, "nitrogen": 0}, "what": "one periodic stack of amorphous Er₂Si₂O₇ and 4H-SiC(0001), with two interfaces", "formula": "Er18C120H24O75Si138", "method": "Quenched from the melt with the learned potential PET-MAD, and partly relaxed in r²SCAN (our DFT code) with the channel's inner planes held. The barriers use this stack's line-up, HSE06 edges for the channel, and dielectric-dependent PBE0 edges for the vibrating glass. The channel is two mirrored halves, whose backs are capped with hydrogen and face each other across a gap.", "check_against_measurements": {"summary": "Barriers for holes were compared with 18 photoemission values from three groups, mostly of simple oxides on GaN. A change of insulator within one group's values was 0.63 eV off, against 1.03 eV for predicting no change, but among the metal oxides alone it was hardly better than predicting no change. Barriers for electrons failed the same check (1.6 eV off, no better than no change), and oxynitrides, the interface's own dipole and the other properties are unchecked.", "properties": {"barrier for holes": {"bar": "missed, with an error in a change of 0.63 eV, where 0.5 was allowed and predicting no change gives 1.03", "least_change_taken_as_resolved": "0.65 eV"}}, "failed": {"barrier for electrons": "an error in a change of 1.63 eV, against a bar of 0.50 and 1.60 for predicting no change"}}, "known_limit": "Against 12 measured cases on GaN and SiC, ten of this method's conduction edges were within about 0.8 eV, as often high as low. MgO's was about 3 eV too low, and that of an oxide of Al and Ti 1.5 eV too high. So a change in the barrier for electrons between insulators was no better than predicting none. Where our DFT code holds a lanthanide's 4f shell in the core, it uses pslibrary's PAW files with an added f projector. That projector was set by agreement with VASP, so a repeat in VASP isn't wholly independent.", "caveats": ["The learned potential treated Er as Y. DFT has Er with its 4f shell in the core, so the edges leave out any 4f levels.", "By our own rule, a cell is partly crystallised if its cations' strongest Bragg peak is over half a perfect crystal's. Glassy ones have 0.15 to 0.4 of it, and some lie between.", "The hybrid's gaps of these glasses can miss those of real films by about 2 eV either way. Silica's is 9.9 eV against a measured 8.9 (Afanas'ev and Stesmans, 2000), and MgO's barriers on GaN are 2.3 eV for holes and 0.1 for electrons, against a measured 1.2 and 2.8 (Supardan and colleagues, 2019)."], "against_photoemission": "This very pair wasn't compared. In the check's SiO₂ on 4H-SiC, the insulator's conduction edge over the channel's valence edge is 0.13 eV above one group's measured value, and the barrier for holes is 0.88 eV above one group's measured value. This design may miss by another amount.", "quench_ps": 13.8, "partly_crystallised": false, "strongest_bragg_peak_of_the_cations": 0.315, "barriers_ev": {"electrons": 2.094, "holes": 2.071}, "r2scan_gap_at_one_k_point_ev": 2.817, "largest_force_left_ev_angstrom": 0.102, "structure_from_learned_potential": {"lattice_angstrom": [[9.228, 5.328, 0.0], [-9.228, 5.328, 0.0], [0.0, 0.0, 45.923]], "sites_fractional": [["Si", 0.0018, 0.4974, 0.5979], ["Si", 0.1646, 0.8286, 0.5972], ["Si", 0.998, 0.0024, 0.5983], ["Si", 0.1718, 0.3352, 0.5983], ["Si", 0.3345, 0.6688, 0.5971], ["Si", 0.3362, 0.1642, 0.5966], ["Si", 0.501, 0.4944, 0.5959], ["Si", 0.6639, 0.8398, 0.596], ["Si", 0.5015, 0.9988, 0.5948], ["Si", 0.6693, 0.3335, 0.5949], ["Si", 0.8355, 0.6658, 0.5982], ["Si", 0.8302, 0.1665, 0.596], ["C", 0.1663, 0.6641, 0.583], ["C", 0.3325, 0.9972, 0.5835], ["C", 0.1689, 0.1664, 0.5845], ["C", 0.3364, 0.5005, 0.5837], ["C", 0.4986, 0.8329, 0.5816], ["C", 0.5005, 0.3308, 0.5818], ["C", 0.6669, 0.6681, 0.5852], ["C", 0.8331, 0.0014, 0.5826], ["C", 0.6667, 0.1668, 0.5818], ["C", 0.8357, 0.5008, 0.5833], ["C", 0.9992, 0.8344, 0.5842], ["C", 0.0017, 0.3307, 0.5841], ["Si", 0.1664, 0.6661, 0.5422], ["Si", 0.3328, 0.9993, 0.5419], ["Si", 0.1668, 0.1665, 0.5426], ["Si", 0.3336, 0.5, 0.5422], ["Si", 0.4995, 0.833, 0.5413], ["Si", 0.4996, 0.3327, 0.5412], ["Si", 0.6668, 0.6671, 0.5425], ["Si", 0.8335, 0.0004, 0.5418], ["Si", 0.6669, 0.1668, 0.5412], ["Si", 0.8343, 0.5007, 0.5421], ["Si", 0.9997, 0.8335, 0.5426], ["Si", 0.0005, 0.3328, 0.5424], ["C", 0.1667, 0.5, 0.5283], ["C", 0.3333, 0.8333, 0.5283], ["C", 0.1667, 1.0, 0.5283], ["C", 0.3333, 0.3333, 0.5283], ["C", 0.5, 0.6667, 0.5283], ["C", 0.5, 0.1667, 0.5283], ["C", 0.6667, 0.5, 0.5283], ["C", 0.8333, 0.8333, 0.5283], ["C", 0.6667, 1.0, 0.5283], ["C", 0.8333, 0.3333, 0.5283], ["C", 0.0, 0.6667, 0.5283], ["C", 0.0, 0.1667, 0.5283], ["Si", 0.1667, 0.5, 0.4871], ["Si", 0.3333, 0.8333, 0.4871], ["Si", 0.1667, 1.0, 0.4871], ["Si", 0.3333, 0.3333, 0.4871], ["Si", 0.5, 0.6667, 0.4871], ["Si", 0.5, 0.1667, 0.4871], ["Si", 0.6667, 0.5, 0.4871], ["Si", 0.8333, 0.8333, 0.4871], ["Si", 0.6667, 1.0, 0.4871], ["Si", 0.8333, 0.3333, 0.4871], ["Si", 0.0, 0.6667, 0.4871], ["Si", 0.0, 0.1667, 0.4871], ["C", 0.1667, 0.6667, 0.4734], ["C", 0.3333, 0.0, 0.4734], ["C", 0.1667, 0.1667, 0.4734], ["C", 0.3333, 0.5, 0.4734], ["C", 0.5, 0.8333, 0.4734], ["C", 0.5, 0.3333, 0.4734], ["C", 0.6667, 0.6667, 0.4734], ["C", 0.8333, 0.0, 0.4734], ["C", 0.6667, 0.1667, 0.4734], ["C", 0.8333, 0.5, 0.4734], ["C", 0.0, 0.8333, 0.4734], ["C", 0.0, 0.3333, 0.4734], ["Si", 0.1667, 0.6667, 0.4322], ["Si", 0.3333, 0.0, 0.4322], ["Si", 0.1667, 0.1667, 0.4322], ["Si", 0.3333, 0.5, 0.4322], ["Si", 0.5, 0.8333, 0.4322], ["Si", 0.5, 0.3333, 0.4322], ["Si", 0.6667, 0.6667, 0.4322], ["Si", 0.8333, 0.0, 0.4322], ["Si", 0.6667, 0.1667, 0.4322], ["Si", 0.8333, 0.5, 0.4322], ["Si", 0.0, 0.8333, 0.4322], ["Si", 0.0, 0.3333, 0.4322], ["C", 1.0, 0.5, 0.4187], ["C", 0.1667, 0.8333, 0.4187], ["C", 0.0, 0.0, 0.4187], ["C", 0.1667, 0.3333, 0.4187], ["C", 0.3333, 0.6667, 0.4187], ["C", 0.3333, 0.1667, 0.4187], ["C", 0.5, 0.5, 0.4187], ["C", 0.6667, 0.8333, 0.4187], ["C", 0.5, 1.0, 0.4187], ["C", 0.6667, 0.3333, 0.4187], ["C", 0.8333, 0.6667, 0.4187], ["C", 0.8333, 0.1667, 0.4187], ["Si", 1.0, 0.5, 0.3774], ["Si", 0.1667, 0.8333, 0.3774], ["Si", 0.0, 0.0, 0.3774], ["Si", 0.1667, 0.3333, 0.3774], ["Si", 0.3333, 0.6667, 0.3774], ["Si", 0.3333, 0.1667, 0.3774], ["Si", 0.5, 0.5, 0.3774], ["Si", 0.6667, 0.8333, 0.3774], ["Si", 0.5, 1.0, 0.3774], ["Si", 0.6667, 0.3333, 0.3774], ["Si", 0.8333, 0.6667, 0.3774], ["Si", 0.8333, 0.1667, 0.3774], ["C", 0.1667, 0.6667, 0.3637], ["C", 0.3333, 0.0, 0.3637], ["C", 0.1667, 0.1667, 0.3637], ["C", 0.3333, 0.5, 0.3637], ["C", 0.5, 0.8333, 0.3637], ["C", 0.5, 0.3333, 0.3637], ["C", 0.6667, 0.6667, 0.3637], ["C", 0.8333, 0.0, 0.3637], ["C", 0.6667, 0.1667, 0.3637], ["C", 0.8333, 0.5, 0.3637], ["C", 0.0, 0.8333, 0.3637], ["C", 0.0, 0.3333, 0.3637], ["H", 0.1667, 0.6667, 0.3404], ["H", 0.3333, 0.0, 0.3404], ["H", 0.1667, 0.1667, 0.3404], ["H", 0.3333, 0.5, 0.3404], ["H", 0.5, 0.8333, 0.3404], ["H", 0.5, 0.3333, 0.3404], ["H", 0.6667, 0.6667, 0.3404], ["H", 0.8333, 0.0, 0.3404], ["H", 0.6667, 0.1667, 0.3404], ["H", 0.8333, 0.5, 0.3404], ["H", 0.0, 0.8333, 0.3404], ["H", 0.0, 0.3333, 0.3404], ["Si", 0.9924, 0.4978, 0.9994], ["Si", 0.1605, 0.8352, 0.0014], ["Si", 0.0009, 0.005, 0.0017], ["Si", 0.166, 0.3375, 0.9979], ["Si", 0.3325, 0.6762, 0.9992], ["Si", 0.3311, 0.1697, 0.9997], ["Si", 0.5006, 0.5044, 0.9985], ["Si", 0.6678, 0.8396, 0.9995], ["Si", 0.5004, 0.0039, 0.0016], ["Si", 0.661, 0.336, 0.0022], ["Si", 0.8321, 0.6738, 0.0004], ["Si", 0.8322, 0.17, 0.0013], ["C", 0.1611, 0.6663, 0.0125], ["C", 0.3311, 0.0012, 0.0135], ["C", 0.1667, 0.1721, 0.0136], ["C", 0.3329, 0.5064, 0.0117], ["C", 0.4999, 0.8371, 0.014], ["C", 0.4965, 0.3364, 0.0139], ["C", 0.6659, 0.6713, 0.0134], ["C", 0.8334, 0.0049, 0.0137], ["C", 0.6655, 0.1701, 0.0146], ["C", 0.8304, 0.5043, 0.0135], ["C", 0.9974, 0.8366, 0.0154], ["C", 0.9992, 0.3363, 0.0135], ["Si", 0.1655, 0.6659, 0.0546], ["Si", 0.3328, 0.0002, 0.0549], ["Si", 0.1669, 0.1681, 0.0547], ["Si", 0.3333, 0.5013, 0.0539], ["Si", 0.4999, 0.8334, 0.055], ["Si", 0.4992, 0.3341, 0.0549], ["Si", 0.6664, 0.6673, 0.0546], ["Si", 0.8333, 0.0008, 0.0551], ["Si", 0.6664, 0.167, 0.0555], ["Si", 0.8331, 0.5011, 0.055], ["Si", 0.9994, 0.8337, 0.0557], ["Si", 0.0004, 0.334, 0.0547], ["C", 0.1667, 0.5, 0.0684], ["C", 0.3333, 0.8333, 0.0684], ["C", 0.1667, 1.0, 0.0684], ["C", 0.3333, 0.3333, 0.0684], ["C", 0.5, 0.6667, 0.0684], ["C", 0.5, 0.1667, 0.0684], ["C", 0.6667, 0.5, 0.0684], ["C", 0.8333, 0.8333, 0.0684], ["C", 0.6667, 1.0, 0.0684], ["C", 0.8333, 0.3333, 0.0684], ["C", 0.0, 0.6667, 0.0684], ["C", 0.0, 0.1667, 0.0684], ["Si", 0.1667, 0.5, 0.1097], ["Si", 0.3333, 0.8333, 0.1097], ["Si", 0.1667, 1.0, 0.1097], ["Si", 0.3333, 0.3333, 0.1097], ["Si", 0.5, 0.6667, 0.1097], ["Si", 0.5, 0.1667, 0.1097], ["Si", 0.6667, 0.5, 0.1097], ["Si", 0.8333, 0.8333, 0.1097], ["Si", 0.6667, 1.0, 0.1097], ["Si", 0.8333, 0.3333, 0.1097], ["Si", 0.0, 0.6667, 0.1097], ["Si", 0.0, 0.1667, 0.1097], ["C", 0.1667, 0.6667, 0.1234], ["C", 0.3333, 0.0, 0.1234], ["C", 0.1667, 0.1667, 0.1234], ["C", 0.3333, 0.5, 0.1234], ["C", 0.5, 0.8333, 0.1234], ["C", 0.5, 0.3333, 0.1234], ["C", 0.6667, 0.6667, 0.1234], ["C", 0.8333, 0.0, 0.1234], ["C", 0.6667, 0.1667, 0.1234], ["C", 0.8333, 0.5, 0.1234], ["C", 0.0, 0.8333, 0.1234], ["C", 0.0, 0.3333, 0.1234], ["Si", 0.1667, 0.6667, 0.1645], ["Si", 0.3333, 0.0, 0.1645], ["Si", 0.1667, 0.1667, 0.1645], ["Si", 0.3333, 0.5, 0.1645], ["Si", 0.5, 0.8333, 0.1645], ["Si", 0.5, 0.3333, 0.1645], ["Si", 0.6667, 0.6667, 0.1645], ["Si", 0.8333, 0.0, 0.1645], ["Si", 0.6667, 0.1667, 0.1645], ["Si", 0.8333, 0.5, 0.1645], ["Si", 0.0, 0.8333, 0.1645], ["Si", 0.0, 0.3333, 0.1645], ["C", 1.0, 0.5, 0.1781], ["C", 0.1667, 0.8333, 0.1781], ["C", 0.0, 0.0, 0.1781], ["C", 0.1667, 0.3333, 0.1781], ["C", 0.3333, 0.6667, 0.1781], ["C", 0.3333, 0.1667, 0.1781], ["C", 0.5, 0.5, 0.1781], ["C", 0.6667, 0.8333, 0.1781], ["C", 0.5, 1.0, 0.1781], ["C", 0.6667, 0.3333, 0.1781], ["C", 0.8333, 0.6667, 0.1781], ["C", 0.8333, 0.1667, 0.1781], ["Si", 1.0, 0.5, 0.2193], ["Si", 0.1667, 0.8333, 0.2193], ["Si", 0.0, 0.0, 0.2193], ["Si", 0.1667, 0.3333, 0.2193], ["Si", 0.3333, 0.6667, 0.2193], ["Si", 0.3333, 0.1667, 0.2193], ["Si", 0.5, 0.5, 0.2193], ["Si", 0.6667, 0.8333, 0.2193], ["Si", 0.5, 1.0, 0.2193], ["Si", 0.6667, 0.3333, 0.2193], ["Si", 0.8333, 0.6667, 0.2193], ["Si", 0.8333, 0.1667, 0.2193], ["C", 0.1667, 0.6667, 0.233], ["C", 0.3333, 0.0, 0.233], ["C", 0.1667, 0.1667, 0.233], ["C", 0.3333, 0.5, 0.233], ["C", 0.5, 0.8333, 0.233], ["C", 0.5, 0.3333, 0.233], ["C", 0.6667, 0.6667, 0.233], ["C", 0.8333, 0.0, 0.233], ["C", 0.6667, 0.1667, 0.233], ["C", 0.8333, 0.5, 0.233], ["C", 0.0, 0.8333, 0.233], ["C", 0.0, 0.3333, 0.233], ["H", 0.1667, 0.6667, 0.2563], ["H", 0.3333, 0.0, 0.2563], ["H", 0.1667, 0.1667, 0.2563], ["H", 0.3333, 0.5, 0.2563], ["H", 0.5, 0.8333, 0.2563], ["H", 0.5, 0.3333, 0.2563], ["H", 0.6667, 0.6667, 0.2563], ["H", 0.8333, 0.0, 0.2563], ["H", 0.6667, 0.1667, 0.2563], ["H", 0.8333, 0.5, 0.2563], ["H", 0.0, 0.8333, 0.2563], ["H", 0.0, 0.3333, 0.2563], ["O", 0.9464, 0.9456, 0.8051], ["O", 0.51, 0.8431, 0.9201], ["Er", 0.0121, 0.2004, 0.6638], ["Si", 0.3238, 0.2246, 0.785], ["Er", 0.3884, 0.5514, 0.6616], ["O", 0.4353, 0.8002, 0.7871], ["Si", 0.6841, 0.1701, 0.8509], ["O", 0.9556, 0.4681, 0.9635], ["Si", 0.3399, 0.541, 0.8741], ["Er", 0.1905, 0.3144, 0.9177], ["Er", 0.3468, 0.234, 0.8513], ["Si", 0.0212, 0.9474, 0.707], ["O", 0.9748, 0.9375, 0.864], ["O", 0.5242, 0.3151, 0.6804], ["O", 0.3377, 0.2431, 0.9011], ["O", 0.3541, 0.0417, 0.7085], ["O", 0.3568, 0.1796, 0.7534], ["Er", 0.9037, 0.0709, 0.8372], ["O", 0.5838, 0.7077, 0.6831], ["O", 0.7842, 0.0142, 0.6758], ["O", 0.7606, 0.851, 0.9037], ["O", 0.5144, 0.51, 0.9637], ["O", 0.1369, 0.2342, 0.8359], ["O", 0.5862, 0.2469, 0.8396], ["Si", 0.1322, 0.3212, 0.8066], ["O", 0.1867, 0.3442, 0.6339], ["O", 0.558, 0.9928, 0.7425], ["O", 0.3944, 0.5375, 0.9071], ["O", 0.9829, 0.0134, 0.6336], ["O", 0.3737, 0.7235, 0.7316], ["O", 0.3326, 0.9311, 0.9234], ["O", 0.6666, 0.3265, 0.966], ["O", 0.7589, 0.4803, 0.8111], ["O", 0.6558, 0.3303, 0.6306], ["Er", 0.1037, 0.8833, 0.8313], ["O", 0.086, 0.5306, 0.7342], ["O", 0.0403, 0.851, 0.6813], ["Er", 0.3485, 0.8688, 0.8773], ["O", 0.3944, 0.7004, 0.8595], ["O", 0.6631, 0.8691, 0.6318], ["O", 0.8518, 0.7014, 0.9641], ["O", 0.4748, 0.3482, 0.802], ["O", 0.1293, 0.7236, 0.8605], ["O", 0.5014, 0.4617, 0.6327], ["Er", 0.4556, 0.1787, 0.9288], ["O", 0.5167, 0.9987, 0.6306], ["Si", 0.4083, 0.8624, 0.9437], ["Si", 0.8694, 0.5988, 0.7868], ["O", 0.136, 0.8321, 0.9657], ["O", 0.1599, 0.3358, 0.963], ["Si", 0.2247, 0.6095, 0.7127], ["O", 0.5053, 0.0048, 0.9651], ["O", 0.3357, 0.171, 0.9647], ["O", 0.819, 0.266, 0.7347], ["O", 0.6214, 0.2292, 0.7813], ["O", 0.6925, 0.0683, 0.8251], ["O", 0.9704, 0.1061, 0.9057], ["Er", 0.8063, 0.8172, 0.6622], ["O", 0.8059, 0.6998, 0.7755], ["O", 0.805, 0.1574, 0.6323], ["Si", 0.4112, 0.8529, 0.7568], ["O", 0.1655, 0.8219, 0.6324], ["Si", 0.666, 0.0167, 0.651], ["Er", 0.6544, 0.8718, 0.7167], ["O", 0.8518, 0.2919, 0.8563], ["Si", 0.6152, 0.3244, 0.8068], ["Er", 0.598, 0.2031, 0.7114], ["Si", 0.514, 0.3195, 0.6463], ["Er", 0.0381, 0.5124, 0.844], ["Si", 0.8092, 0.3245, 0.9518], ["O", 0.9977, 0.4889, 0.6327], ["O", 0.3666, 0.1743, 0.633], ["Er", 0.4461, 0.6483, 0.8159], ["O", 0.8609, 0.5066, 0.7584], ["O", 0.4084, 0.4739, 0.8514], ["Er", 0.3241, 0.9308, 0.6665], ["O", 0.8216, 0.1832, 0.965], ["O", 0.2967, 0.0166, 0.8593], ["O", 0.847, 0.8564, 0.7109], ["O", 0.573, 0.0347, 0.6797], ["O", 0.0019, 0.9885, 0.9661], ["O", 0.0164, 0.6756, 0.8054], ["O", 0.6752, 0.7753, 0.815], ["Si", 0.0021, 0.8469, 0.9524], ["O", 0.1887, 0.4902, 0.8135], ["O", 0.0792, 0.1102, 0.6956], ["Si", 0.2722, 0.0162, 0.7393], ["Si", 0.9097, 0.4436, 0.7314], ["O", 0.8571, 0.4693, 0.6999], ["Er", 0.7458, 0.1216, 0.7764], ["Si", 0.7937, 0.8345, 0.7891], ["O", 0.2375, 0.3137, 0.7815], ["Si", 0.9345, 0.9394, 0.8975], ["O", 0.3355, 0.7145, 0.9636], ["O", 0.2084, 0.7135, 0.6885], ["O", 0.0095, 0.8685, 0.9179], ["O", 0.7494, 0.9148, 0.764], ["O", 0.2877, 0.8979, 0.7587], ["O", 0.6037, 0.067, 0.8793], ["Er", 0.5866, 0.6801, 0.9315], ["O", 0.1643, 0.4492, 0.8791], ["O", 0.7548, 0.2706, 0.9197], ["O", 0.2572, 0.0939, 0.8074], ["O", 0.9618, 0.2341, 0.798], ["Er", 0.7337, 0.0448, 0.919], ["O", 0.1009, 0.9524, 0.7374], ["O", 0.2349, 0.4824, 0.6959], ["Er", 0.9898, 0.6278, 0.6651], ["O", 0.6726, 0.8528, 0.9645], ["O", 0.8363, 0.6639, 0.634], ["O", 0.3476, 0.6781, 0.632]]}, "structure_after_r2scan": {"lattice_angstrom": [[9.228, 5.328, 0.0], [-9.228, 5.328, 0.0], [0.0, 0.0, 45.923]], "sites_fractional": [["Si", 0.0026, 0.4967, 0.5976], ["Si", 0.1667, 0.8291, 0.5977], ["Si", 0.9991, 0.9995, 0.598], ["Si", 0.1713, 0.3335, 0.5983], ["Si", 0.3356, 0.6712, 0.5976], ["Si", 0.337, 0.1639, 0.5965], ["Si", 0.5031, 0.4923, 0.5966], ["Si", 0.666, 0.8377, 0.5956], ["Si", 0.5043, 0.9997, 0.5952], ["Si", 0.6702, 0.3326, 0.5949], ["Si", 0.837, 0.6634, 0.5982], ["Si", 0.8321, 0.1656, 0.5961], ["C", 0.1676, 0.6644, 0.5831], ["C", 0.3346, 0.9972, 0.5836], ["C", 0.1693, 0.1653, 0.5844], ["C", 0.3382, 0.5014, 0.5848], ["C", 0.5002, 0.8327, 0.5818], ["C", 0.5017, 0.3304, 0.5818], ["C", 0.668, 0.6662, 0.5854], ["C", 0.8344, 0.0003, 0.5825], ["C", 0.6686, 0.1668, 0.582], ["C", 0.8363, 0.4993, 0.583], ["C", 0.0007, 0.8328, 0.5842], ["C", 0.0025, 0.3301, 0.5839], ["Si", 0.1667, 0.6662, 0.5423], ["Si", 0.3332, 0.9991, 0.5422], ["Si", 0.1668, 0.1661, 0.5426], ["Si", 0.3342, 0.5004, 0.5426], ["Si", 0.4996, 0.833, 0.5414], ["Si", 0.4999, 0.3328, 0.5413], ["Si", 0.6668, 0.6666, 0.5426], ["Si", 0.8338, 0.0003, 0.5418], ["Si", 0.6672, 0.1667, 0.5414], ["Si", 0.8343, 0.5003, 0.5421], ["Si", 0.0001, 0.8331, 0.5427], ["Si", 0.0004, 0.3324, 0.5424], ["C", 0.1667, 0.5, 0.5283], ["C", 0.3333, 0.8333, 0.5283], ["C", 0.1667, 1.0, 0.5283], ["C", 0.3333, 0.3333, 0.5283], ["C", 0.5, 0.6667, 0.5283], ["C", 0.5, 0.1667, 0.5283], ["C", 0.6667, 0.5, 0.5283], ["C", 0.8333, 0.8333, 0.5283], ["C", 0.6667, 1.0, 0.5283], ["C", 0.8333, 0.3333, 0.5283], ["C", 0.0, 0.6667, 0.5283], ["C", 0.0, 0.1667, 0.5283], ["Si", 0.1667, 0.5, 0.4871], ["Si", 0.3333, 0.8333, 0.4871], ["Si", 0.1667, 1.0, 0.4871], ["Si", 0.3333, 0.3333, 0.4871], ["Si", 0.5, 0.6667, 0.4871], ["Si", 0.5, 0.1667, 0.4871], ["Si", 0.6667, 0.5, 0.4871], ["Si", 0.8333, 0.8333, 0.4871], ["Si", 0.6667, 1.0, 0.4871], ["Si", 0.8333, 0.3333, 0.4871], ["Si", 0.0, 0.6667, 0.4871], ["Si", 0.0, 0.1667, 0.4871], ["C", 0.1667, 0.6667, 0.4734], ["C", 0.3333, 0.0, 0.4734], ["C", 0.1667, 0.1667, 0.4734], ["C", 0.3333, 0.5, 0.4734], ["C", 0.5, 0.8333, 0.4734], ["C", 0.5, 0.3333, 0.4734], ["C", 0.6667, 0.6667, 0.4734], ["C", 0.8333, 0.0, 0.4734], ["C", 0.6667, 0.1667, 0.4734], ["C", 0.8333, 0.5, 0.4734], ["C", 0.0, 0.8333, 0.4734], ["C", 0.0, 0.3333, 0.4734], ["Si", 0.1667, 0.6667, 0.4322], ["Si", 0.3333, 0.0, 0.4322], ["Si", 0.1667, 0.1667, 0.4322], ["Si", 0.3333, 0.5, 0.4322], ["Si", 0.5, 0.8333, 0.4322], ["Si", 0.5, 0.3333, 0.4322], ["Si", 0.6667, 0.6667, 0.4322], ["Si", 0.8333, 0.0, 0.4322], ["Si", 0.6667, 0.1667, 0.4322], ["Si", 0.8333, 0.5, 0.4322], ["Si", 0.0, 0.8333, 0.4322], ["Si", 0.0, 0.3333, 0.4322], ["C", 1.0, 0.5, 0.4187], ["C", 0.1667, 0.8333, 0.4187], ["C", 0.0, 0.0, 0.4187], ["C", 0.1667, 0.3333, 0.4187], ["C", 0.3333, 0.6667, 0.4187], ["C", 0.3333, 0.1667, 0.4187], ["C", 0.5, 0.5, 0.4187], ["C", 0.6667, 0.8333, 0.4187], ["C", 0.5, 1.0, 0.4187], ["C", 0.6667, 0.3333, 0.4187], ["C", 0.8333, 0.6667, 0.4187], ["C", 0.8333, 0.1667, 0.4187], ["Si", 1.0, 0.5, 0.3774], ["Si", 0.1667, 0.8333, 0.3774], ["Si", 0.0, 0.0, 0.3774], ["Si", 0.1667, 0.3333, 0.3774], ["Si", 0.3333, 0.6667, 0.3774], ["Si", 0.3333, 0.1667, 0.3774], ["Si", 0.5, 0.5, 0.3774], ["Si", 0.6667, 0.8333, 0.3774], ["Si", 0.5, 1.0, 0.3774], ["Si", 0.6667, 0.3333, 0.3774], ["Si", 0.8333, 0.6667, 0.3774], ["Si", 0.8333, 0.1667, 0.3774], ["C", 0.1667, 0.6667, 0.3637], ["C", 0.3333, 0.0, 0.3637], ["C", 0.1667, 0.1667, 0.3637], ["C", 0.3333, 0.5, 0.3637], ["C", 0.5, 0.8333, 0.3637], ["C", 0.5, 0.3333, 0.3637], ["C", 0.6667, 0.6667, 0.3637], ["C", 0.8333, 0.0, 0.3637], ["C", 0.6667, 0.1667, 0.3637], ["C", 0.8333, 0.5, 0.3637], ["C", 0.0, 0.8333, 0.3637], ["C", 0.0, 0.3333, 0.3637], ["H", 0.1667, 0.6667, 0.3404], ["H", 0.3333, 0.0, 0.3404], ["H", 0.1667, 0.1667, 0.3404], ["H", 0.3333, 0.5, 0.3404], ["H", 0.5, 0.8333, 0.3404], ["H", 0.5, 0.3333, 0.3404], ["H", 0.6667, 0.6667, 0.3404], ["H", 0.8333, 0.0, 0.3404], ["H", 0.6667, 0.1667, 0.3404], ["H", 0.8333, 0.5, 0.3404], ["H", 0.0, 0.8333, 0.3404], ["H", 0.0, 0.3333, 0.3404], ["Si", 0.9908, 0.4943, 0.9988], ["Si", 0.1613, 0.8329, 0.0013], ["Si", 0.0007, 0.0025, 0.0015], ["Si", 0.1657, 0.335, 0.9974], ["Si", 0.332, 0.673, 0.9991], ["Si", 0.3309, 0.1679, 0.999], ["Si", 0.5008, 0.5033, 0.9984], ["Si", 0.6675, 0.8371, 0.9993], ["Si", 0.4996, 0.001, 0.0013], ["Si", 0.6604, 0.3332, 0.0017], ["Si", 0.8317, 0.6709, 0.0004], ["Si", 0.8316, 0.167, 0.0011], ["C", 0.1606, 0.6635, 0.0122], ["C", 0.3313, 0.9999, 0.0133], ["C", 0.1666, 0.1699, 0.0132], ["C", 0.3323, 0.5041, 0.0115], ["C", 0.4994, 0.8349, 0.0138], ["C", 0.4963, 0.3345, 0.0135], ["C", 0.666, 0.6696, 0.0134], ["C", 0.8334, 0.0025, 0.0136], ["C", 0.6648, 0.1675, 0.0144], ["C", 0.8297, 0.5017, 0.0132], ["C", 0.9977, 0.8344, 0.0153], ["C", 0.9988, 0.334, 0.0132], ["Si", 0.1652, 0.6651, 0.0543], ["Si", 0.3328, 0.0001, 0.0547], ["Si", 0.1669, 0.1677, 0.0544], ["Si", 0.3331, 0.5009, 0.0537], ["Si", 0.4999, 0.833, 0.0548], ["Si", 0.4991, 0.3336, 0.0546], ["Si", 0.6665, 0.6671, 0.0545], ["Si", 0.8334, 0.0004, 0.0549], ["Si", 0.6661, 0.1664, 0.0553], ["Si", 0.8328, 0.5006, 0.0547], ["Si", 0.9994, 0.8334, 0.0555], ["Si", 0.0004, 0.3336, 0.0544], ["C", 0.1667, 0.5, 0.0684], ["C", 0.3333, 0.8333, 0.0684], ["C", 0.1667, 1.0, 0.0684], ["C", 0.3333, 0.3333, 0.0684], ["C", 0.5, 0.6667, 0.0684], ["C", 0.5, 0.1667, 0.0684], ["C", 0.6667, 0.5, 0.0684], ["C", 0.8333, 0.8333, 0.0684], ["C", 0.6667, 1.0, 0.0684], ["C", 0.8333, 0.3333, 0.0684], ["C", 0.0, 0.6667, 0.0684], ["C", 0.0, 0.1667, 0.0684], ["Si", 0.1667, 0.5, 0.1097], ["Si", 0.3333, 0.8333, 0.1097], ["Si", 0.1667, 1.0, 0.1097], ["Si", 0.3333, 0.3333, 0.1097], ["Si", 0.5, 0.6667, 0.1097], ["Si", 0.5, 0.1667, 0.1097], ["Si", 0.6667, 0.5, 0.1097], ["Si", 0.8333, 0.8333, 0.1097], ["Si", 0.6667, 1.0, 0.1097], ["Si", 0.8333, 0.3333, 0.1097], ["Si", 0.0, 0.6667, 0.1097], ["Si", 0.0, 0.1667, 0.1097], ["C", 0.1667, 0.6667, 0.1234], ["C", 0.3333, 0.0, 0.1234], ["C", 0.1667, 0.1667, 0.1234], ["C", 0.3333, 0.5, 0.1234], ["C", 0.5, 0.8333, 0.1234], ["C", 0.5, 0.3333, 0.1234], ["C", 0.6667, 0.6667, 0.1234], ["C", 0.8333, 0.0, 0.1234], ["C", 0.6667, 0.1667, 0.1234], ["C", 0.8333, 0.5, 0.1234], ["C", 0.0, 0.8333, 0.1234], ["C", 0.0, 0.3333, 0.1234], ["Si", 0.1667, 0.6667, 0.1645], ["Si", 0.3333, 0.0, 0.1645], ["Si", 0.1667, 0.1667, 0.1645], ["Si", 0.3333, 0.5, 0.1645], ["Si", 0.5, 0.8333, 0.1645], ["Si", 0.5, 0.3333, 0.1645], ["Si", 0.6667, 0.6667, 0.1645], ["Si", 0.8333, 0.0, 0.1645], ["Si", 0.6667, 0.1667, 0.1645], ["Si", 0.8333, 0.5, 0.1645], ["Si", 0.0, 0.8333, 0.1645], ["Si", 0.0, 0.3333, 0.1645], ["C", 1.0, 0.5, 0.1781], ["C", 0.1667, 0.8333, 0.1781], ["C", 0.0, 0.0, 0.1781], ["C", 0.1667, 0.3333, 0.1781], ["C", 0.3333, 0.6667, 0.1781], ["C", 0.3333, 0.1667, 0.1781], ["C", 0.5, 0.5, 0.1781], ["C", 0.6667, 0.8333, 0.1781], ["C", 0.5, 1.0, 0.1781], ["C", 0.6667, 0.3333, 0.1781], ["C", 0.8333, 0.6667, 0.1781], ["C", 0.8333, 0.1667, 0.1781], ["Si", 1.0, 0.5, 0.2193], ["Si", 0.1667, 0.8333, 0.2193], ["Si", 0.0, 0.0, 0.2193], ["Si", 0.1667, 0.3333, 0.2193], ["Si", 0.3333, 0.6667, 0.2193], ["Si", 0.3333, 0.1667, 0.2193], ["Si", 0.5, 0.5, 0.2193], ["Si", 0.6667, 0.8333, 0.2193], ["Si", 0.5, 1.0, 0.2193], ["Si", 0.6667, 0.3333, 0.2193], ["Si", 0.8333, 0.6667, 0.2193], ["Si", 0.8333, 0.1667, 0.2193], ["C", 0.1667, 0.6667, 0.233], ["C", 0.3333, 0.0, 0.233], ["C", 0.1667, 0.1667, 0.233], ["C", 0.3333, 0.5, 0.233], ["C", 0.5, 0.8333, 0.233], ["C", 0.5, 0.3333, 0.233], ["C", 0.6667, 0.6667, 0.233], ["C", 0.8333, 0.0, 0.233], ["C", 0.6667, 0.1667, 0.233], ["C", 0.8333, 0.5, 0.233], ["C", 0.0, 0.8333, 0.233], ["C", 0.0, 0.3333, 0.233], ["H", 0.1667, 0.6667, 0.2563], ["H", 0.3333, 0.0, 0.2563], ["H", 0.1667, 0.1667, 0.2563], ["H", 0.3333, 0.5, 0.2563], ["H", 0.5, 0.8333, 0.2563], ["H", 0.5, 0.3333, 0.2563], ["H", 0.6667, 0.6667, 0.2563], ["H", 0.8333, 0.0, 0.2563], ["H", 0.6667, 0.1667, 0.2563], ["H", 0.8333, 0.5, 0.2563], ["H", 0.0, 0.8333, 0.2563], ["H", 0.0, 0.3333, 0.2563], ["O", 0.9148, 0.8991, 0.8087], ["O", 0.5157, 0.8348, 0.9201], ["Er", 0.0202, 0.1833, 0.6635], ["Si", 0.3093, 0.1725, 0.7832], ["Er", 0.385, 0.5454, 0.6593], ["O", 0.4244, 0.7709, 0.7875], ["Si", 0.6959, 0.1488, 0.8494], ["O", 0.951, 0.461, 0.9629], ["Si", 0.3493, 0.5207, 0.8743], ["Er", 0.2008, 0.3015, 0.9186], ["Er", 0.3392, 0.2083, 0.8508], ["Si", 0.0143, 0.9239, 0.7062], ["O", 0.9882, 0.9333, 0.8646], ["O", 0.5261, 0.2915, 0.6808], ["O", 0.3375, 0.2218, 0.9001], ["O", 0.3429, 0.9948, 0.7059], ["O", 0.3585, 0.1351, 0.752], ["Er", 0.9134, 0.0566, 0.8361], ["O", 0.5787, 0.7018, 0.6809], ["O", 0.7937, 0.0078, 0.6751], ["O", 0.767, 0.8452, 0.9035], ["O", 0.5168, 0.5115, 0.9636], ["O", 0.1438, 0.2097, 0.8327], ["O", 0.5967, 0.2232, 0.8392], ["Si", 0.1328, 0.2899, 0.8026], ["O", 0.1849, 0.3403, 0.6338], ["O", 0.5456, 0.9581, 0.7427], ["O", 0.406, 0.5235, 0.9073], ["O", 0.9831, 0.0039, 0.6333], ["O", 0.364, 0.6845, 0.7313], ["O", 0.3378, 0.9212, 0.9214], ["O", 0.6639, 0.3194, 0.9653], ["O", 0.7328, 0.4577, 0.8069], ["O", 0.6567, 0.3278, 0.6306], ["Er", 0.0951, 0.8503, 0.8323], ["O", 0.0789, 0.472, 0.7325], ["O", 0.0181, 0.8163, 0.6814], ["Er", 0.3557, 0.8533, 0.8761], ["O", 0.3961, 0.6779, 0.859], ["O", 0.6656, 0.8629, 0.6316], ["O", 0.8524, 0.6972, 0.9639], ["O", 0.4515, 0.2873, 0.8034], ["O", 0.1408, 0.7027, 0.8608], ["O", 0.5034, 0.4574, 0.6339], ["Er", 0.4529, 0.1624, 0.9291], ["O", 0.5241, 0.9987, 0.631], ["Si", 0.4118, 0.8551, 0.943], ["Si", 0.8697, 0.5686, 0.7864], ["O", 0.1386, 0.8293, 0.9657], ["O", 0.1609, 0.332, 0.9625], ["Si", 0.2184, 0.5671, 0.7121], ["O", 0.502, 0.999, 0.9645], ["O", 0.3355, 0.1676, 0.9638], ["O", 0.7994, 0.2278, 0.7331], ["O", 0.6216, 0.1969, 0.7813], ["O", 0.7009, 0.0421, 0.8241], ["O", 0.9773, 0.1002, 0.9065], ["Er", 0.8058, 0.8075, 0.6616], ["O", 0.8421, 0.6902, 0.7715], ["O", 0.8106, 0.1528, 0.6325], ["Si", 0.4001, 0.8142, 0.7561], ["O", 0.1708, 0.823, 0.6329], ["Si", 0.6734, 0.0092, 0.6507], ["Er", 0.6542, 0.8627, 0.7143], ["O", 0.8656, 0.2713, 0.8535], ["Si", 0.6081, 0.2914, 0.806], ["Er", 0.5765, 0.1651, 0.7119], ["Si", 0.5134, 0.3095, 0.647], ["Er", 0.0554, 0.4921, 0.844], ["Si", 0.806, 0.316, 0.9511], ["O", 0.0002, 0.4884, 0.6323], ["O", 0.3661, 0.1749, 0.6324], ["Er", 0.4347, 0.6178, 0.8151], ["O", 0.8739, 0.4722, 0.7599], ["O", 0.4108, 0.4491, 0.8512], ["Er", 0.3312, 0.8759, 0.6648], ["O", 0.8187, 0.1761, 0.9647], ["O", 0.2992, 0.9933, 0.8566], ["O", 0.8404, 0.8446, 0.7099], ["O", 0.573, 0.0037, 0.6806], ["O", 0.0025, 0.9838, 0.9658], ["O", 0.0035, 0.6308, 0.8093], ["O", 0.646, 0.691, 0.8053], ["Si", 0.0032, 0.8417, 0.9527], ["O", 0.1888, 0.4582, 0.8106], ["O", 0.0817, 0.0862, 0.6941], ["Si", 0.2624, 0.9727, 0.7369], ["Si", 0.9034, 0.4056, 0.7308], ["O", 0.8603, 0.4493, 0.7003], ["Er", 0.7414, 0.0878, 0.7754], ["Si", 0.7858, 0.7937, 0.7861], ["O", 0.2322, 0.2704, 0.7779], ["Si", 0.9414, 0.9343, 0.8977], ["O", 0.3356, 0.7091, 0.9632], ["O", 0.1953, 0.669, 0.6881], ["O", 0.0142, 0.8615, 0.9181], ["O", 0.7472, 0.8869, 0.7628], ["O", 0.2684, 0.8484, 0.7558], ["O", 0.6206, 0.0467, 0.8781], ["Er", 0.593, 0.6779, 0.9317], ["O", 0.1732, 0.425, 0.8792], ["O", 0.7501, 0.2577, 0.9192], ["O", 0.2255, 0.0347, 0.8034], ["O", 0.9614, 0.1995, 0.7952], ["Er", 0.7398, 0.0374, 0.9183], ["O", 0.0949, 0.9259, 0.7361], ["O", 0.2437, 0.4517, 0.6942], ["Er", 0.9769, 0.6061, 0.6662], ["O", 0.6729, 0.8487, 0.9642], ["O", 0.8364, 0.6568, 0.6339], ["O", 0.3479, 0.6886, 0.6331]]}, "definitions": "The barrier for holes is the channel's valence edge less the insulator's, and that for electrons is the insulator's conduction edge less the channel's. By our own rule, the glass's valence edge passes over one filled level for every 20 anions, which in oxides usually puts it 0.2 to 0.7 eV under the highest, and with nitrogen can put it further. Its conduction edge passes over up to as many empty levels that are spread over fewer than ten atoms.", "run_times": ["r²SCAN and HSE06 on the channel's crystal in our DFT code (8 atoms): 8 s on 16 vCPUs (Intel Xeon).", "melt, quench and vibrations of the glass with PET-MAD, 6 runs (110 atoms): 1,765 to 1,879 s each on 4 vCPUs (AMD EPYC).", "r²SCAN relaxation of the glass in our DFT code, 6 runs (110 atoms): 159 to 420 s each on 16 vCPUs (AMD EPYC, Intel Xeon).", "levels of the glass in our DFT code, once with HSE06 and twice with dielectric-dependent PBE0, 6 runs (110 atoms): 327 to 532 s each on 16 vCPUs (AMD EPYC, Intel Xeon).", "melt and quench of the insulator on the channel with PET-MAD, 10 runs (279 atoms): 1,216 to 1,776 s each on 16 vCPUs (AMD EPYC).", "r²SCAN relaxation of the stack in our DFT code, 10 runs (375 atoms): 235 to 571 s each on 16 vCPUs (AMD EPYC, Intel Xeon)."]}